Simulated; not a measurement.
{"formula": "Sr2Au4Ge3Bi", "space_group": "P-4m2", "property": "Bader charges", "method": {"name": "r²SCAN, with Bader's analysis of the density", "program": "our DFT code", "known_error": "In our tests on over 100 crystals, our DFT code's and VASP's mean charges of an element differed by 0.01 e in the median, and by about 0.3 e at most, in perchlorates, where our DFT code's match a calculation with all the electrons."}, "notes": ["Sites are numbered by element in the order of the structure's list, and are given only where an element's atoms differ by 0.05 e or more.", "A Bader charge is not an oxidation state: in a salt it's usually smaller, and in an alloy it also counts how the atoms share the space.", "Our own script averages the atoms' charges, and gives any maximum of the density on a bond between two like atoms of a non-metal or metalloid to those atoms.", "Electrons between the atoms, as in an electride, count as an atom's unless the density has a maximum there.", "The values leave out spin–orbit coupling."], "values": {"mean_charges_e": {"Sr": 1.46, "Au": -0.82, "Ge": 0.07, "Bi": 0.17}, "charges_of_unlike_sites_e": {"Au1": -0.71, "Au2": -0.71, "Au3": -0.94, "Ge1": -0.08, "Ge2": 0.14}, "mean_basin_volumes_Å3": {"Sr": 19.4, "Au": 26.3, "Ge": 20.0, "Bi": 27.3}}, "structure": {"cell": {"a": 4.556, "c": 11.162}, "sites": [["Sr", "2g", 0, 0.5, 0.2321], ["Au", "1a", 0, 0, 0], ["Au", "1b", 0.5, 0.5, 0], ["Au", "2g", 0, 0.5, 0.6572], ["Ge", "1c", 0.5, 0.5, 0.5], ["Ge", "2g", 0, 0.5, 0.8802], ["Bi", "1d", 0, 0, 0.5]], "relaxed_in": "r²SCAN", "starting_structure": "a calculated one from the Alexandria database"}, "ground_state": {"method": "r²SCAN", "program": "our DFT code", "energy_above_hull_meV_per_atom": 45, "magnetic_order": "none"}, "run_times": {"this_property": ["Our DFT code, r²SCAN single point with Bader charges (10 atoms, 384 k-points): 39 s on 4 vCPUs (AMD EPYC)."]}}